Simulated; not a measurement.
{"formula": "Ca3Sn5", "space_group": "Cmcm", "property": "Mössbauer parameters", "of": {"nucleus": "119Sn"}, "method": {"name": "r²SCAN", "program": "dft", "known_error": "In our tests its isomer shifts missed 27 measured ones by 0.12 mm/s on average, and its splittings were typically a quarter off, and too large for tin(II)."}, "notes": ["The parameters are for atoms at rest. Velocities are for the γ ray of 23.87 keV. The splitting has the sign of eQVzz, for the excited level's tabulated quadrupole moment Q of −132 mb (Stone, IAEA, INDC(NDS)-0833, 2021). A site's number counts its element's sites in the structure's order.", "The isomer shift is against CaSnO₃ or SnO₂, from the density at the nucleus by a straight line that is fitted to the measured shifts of 27 sites. How well it ranks similar crystals hasn't been tested.", "Spin–orbit coupling is left out, which can move the gradients at and beside Sn. In our tests it moved some heavy elements' by next to nothing, and Bi's in Bi₂Se₃ by over half.", "Where the asymmetry is near 1, the signs and Vzz's axis say little."], "values": {"sites": {"Sn1": {"isomer_shift_mm_per_s": 2.39, "quadrupole_splitting_mm_per_s": 0.59, "Vzz_1e21_V_per_m2": -7.13, "asymmetry": 0.11, "Vzz_axis": "along c"}, "Sn2": {"isomer_shift_mm_per_s": 2.25, "quadrupole_splitting_mm_per_s": 0.99, "Vzz_1e21_V_per_m2": -10.7, "asymmetry": 0.85, "Vzz_axis": "at 59° to its shortest bond (to Sn)"}, "Sn3": {"isomer_shift_mm_per_s": 2.27, "quadrupole_splitting_mm_per_s": 0.33, "Vzz_1e21_V_per_m2": -3.92, "asymmetry": 0.42, "Vzz_axis": "at 62° to its shortest bond (to Sn)"}}, "mean_isomer_shift_mm_per_s": 2.28}, "structure": {"cell": {"a": 10.346, "b": 8.316, "c": 10.529}, "sites": [["Ca", "4c", 0, 0.1408, 0.25], ["Ca", "8e", 0.2976, 0, 0], ["Sn", "4c", 0, 0.5327, 0.25], ["Sn", "8f", 0, 0.1892, 0.5482], ["Sn", "8g", 0.2071, 0.7897, 0.25]], "relaxed_in": "r²SCAN", "starting_structure": "a calculated one from the Alexandria database"}, "ground_state": {"method": "r²SCAN", "program": "dft", "energy_above_hull_meV_per_atom": 47, "magnetic_order": "none"}, "notes_on_the_results": {"notes": ["By Löwdin's projections, Sn1's valence shell holds 1.53 s and 2.71 p electrons, of which the p orbital along the axis of Vzz holds 1.00 electrons, and the two across it 0.86 each on average; Sn2's valence shell holds 1.49 s and 2.81 p electrons, of which the p orbital along the axis of Vzz holds 1.05 electrons, and the two across it 0.88 each on average; Sn3's valence shell holds 1.51 s and 2.85 p electrons, of which the p orbital along the axis of Vzz holds 1.03 electrons, and the two across it 0.91 each on average. These counts move charge from anions to cations, so they compare only between sites with like neighbours, and to about 0.03 electron. In our tests an imbalance of under 0.2 electron followed the gradient poorly. In a few test crystals an s electron was worth about +3.6 mm/s of shift, and a p electron −0.4."]}, "run_times": {"this_property": ["r²SCAN single point with electric field gradients, 2 runs (16 atoms): 15 s (192 k-points) and 22 s (500 k-points) on 16 vCPUs (AMD EPYC).", "r²SCAN single point (16 atoms, 192 k-points): 19 s on 16 vCPUs (AMD EPYC).", "Together these used 15 vCPU-minutes."]}}